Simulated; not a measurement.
{"formula": "Tb6IrBr10", "space_group": "P-1", "property": "relaxed structure and formation energy", "method": {"name": "r²SCAN+rVV10", "program": "our DFT code", "known_error": "On compounds with a large volume per atom in our tests, it missed measured formation enthalpies by 0.06 eV per atom and volumes by 1.7% on average. Its competing phases and elements may have used one too. Put on one zero, their energies agreed within 0.13 meV per atom in nine of ten, but about one magnetic run in fifty ended in another state."}, "notes": ["The values with spin–orbit coupling rest on a further run, with no atom moved and the spins started along c. All the others leave it out.", "The hull is built from a list of measured and predicted phases of these elements, in the same method. Most of those were relaxed by a learned potential and then loosely by DFT, which in a few left the potential's cell as it was.", "A label such as Tb1 counts that element's sites, in the structure's order.", "Our list of phases has no other structure of this formula, so none was compared.", "Tb is calculated as trivalent, with its 4f electrons held in the core, so their moment and levels are left out. Its PAW file is pslibrary's, regenerated with an added f projector that was set by agreement with VASP.", "Holding 4f in the core leaves false steps in formation energy from one lanthanide to the next. The energy above the hull mostly cancels these steps. A frozen 4f shell overstates the lanthanides' contraction. In our r²SCAN tests against measured cells, insulators' volumes were typically 2% too large with Pr or Nd and 1 to 2% too small with Dy to Tm, against 0.5% too large with Y, La or Lu.", "Its values with spin–orbit coupling are our DFT code's without it, plus the changes that VASP finds in r²SCAN, since our DFT code can't add it with our PAW files that hold 4f electrons in the core.", "r²SCAN+rVV10 can choose the wrong magnetic order, or give one to a crystal that really has none."], "caution": "Some of these results are doubtful; see the notes after them.", "values": {"formation_energy_eV_per_atom": -1.877, "energy_above_hull_meV_per_atom": 0, "band_gap_eV": 0.09, "gap_is_direct": false, "least_direct_gap_eV": 0.16, "density_g_per_cm3": 6.13, "volume_Å3_per_atom": 30.99, "magnetic_order_without_4f_moments": "ferromagnetic", "kind_of_order_is_decided_in_this_method": false, "net_moment_without_4f_moments_μB_per_formula_unit": 1.0, "formation_energy_with_spin_orbit_eV_per_atom": -1.872, "band_gap_with_spin_orbit_eV": 0.1, "dimensions_of_bonding": 3, "is_polar": false, "nearest_neighbours_Å": {"Tb–Ir": 2.63, "Tb–Br": 2.8}, "neighbours": {"Tb1 and Tb3": "1 Ir at 2.63 to 2.72 Å, 5 Br at 2.80 to 3.02 Å and 4 Tb at 3.69 to 3.88 Å", "Tb2": "1 Ir at 2.70 Å and 5 Br (3 at 2.90, 1 at 2.98 and 1 at 2.99 Å)", "Ir": "6 Tb (2 at 2.63, 2 at 2.70 and 2 at 2.72 Å) [octahedron]", "Br1, Br2 and Br3": "3 Tb at 2.90 to 3.02 Å", "Br4": "2 Tb at 2.80 and 2.83 Å (82° apart)", "Br5": "4 Tb (1 at 2.98, 1 at 3.00 and 2 at 3.01 Å)"}, "lowest_mixture_of_other_formulas": [{"formula": "Tb7IrBr12", "space_group": "R-3", "share_of_atoms": 0.784, "formation_energy_eV_per_atom": -1.883, "structure_is_by_analogy": true}, {"formula": "Tb3IrBr3", "space_group": "P2_1/m", "share_of_atoms": 0.137, "formation_energy_eV_per_atom": -1.611, "structure_is_from": "Alexandria"}, {"formula": "TbBr3", "space_group": "Cmcm", "share_of_atoms": 0.078, "formation_energy_eV_per_atom": -2.144, "structure_is_by_analogy": true}], "energy_above_that_mixture_meV_per_atom": -10}, "structure": {"cell": {"a": 7.26, "b": 9.02, "c": 9.124, "alpha": 108.94, "beta": 97.29, "gamma": 106.22}, "sites": [["Tb", "2i", 0.0259, 0.7, 0.9069], ["Tb", "2i", 0.1251, 0.0439, 0.7456], ["Tb", "2i", 0.3753, 0.144, 0.1849], ["Ir", "1a", 0, 0, 0], ["Br", "2i", 0.0902, 0.3714, 0.8217], ["Br", "2i", 0.1968, 0.7292, 0.6386], ["Br", "2i", 0.2676, 0.088, 0.4637], ["Br", "2i", 0.3681, 0.4695, 0.2784], ["Br", "2i", 0.4483, 0.8172, 0.0871]], "relaxed_in": "r²SCAN+rVV10", "before_relaxation": {"source": "a calculated one from the Materials Project", "space_group": "P-1", "cell": {"a": 7.349, "b": 9.104, "c": 9.254, "alpha": 108.53, "beta": 97.18, "gamma": 105.76}, "sites": [["Tb", "2i", 0.0287, 0.7044, 0.9087], ["Tb", "2i", 0.126, 0.0473, 0.7496], ["Tb", "2i", 0.3687, 0.1407, 0.1837], ["Ir", "1a", 0, 0, 0], ["Br", "2i", 0.0883, 0.3721, 0.8259], ["Br", "2i", 0.2055, 0.7378, 0.6479], ["Br", "2i", 0.2577, 0.0871, 0.4609], ["Br", "2i", 0.3572, 0.4614, 0.2761], ["Br", "2i", 0.4502, 0.8193, 0.0842]]}}, "notes_on_the_results": {"notes": ["DFT reaches this structure both by itself and after a learned potential has taken the relaxation's first steps. No distortion of lower symmetry was looked for, except any that an order of spins or orbitals brings, so the crystal may be unstable against one.", "Its only moments lie outside the 4f shells of Tb. The real crystal's order would be set by the 4f moments, which are left out.", "Through its 5 Br, Tb1 shares edges with 2 Tb, and corners with 6 Tb (Tb–Br–Tb 80 to 176°). Through its 5 Br, Tb2 shares edges with 2 Tb, and corners with 7 Tb (Tb–Br–Tb 81 to 176°). Through its 5 Br, Tb3 shares edges with 3 Tb, and corners with 5 Tb (Tb–Br–Tb 80 to 174°). That count leaves out Ir.", "The formation energy is relative to hcp Tb (taken without spin, though weak 5d moments would lower that metal by about 20 meV per atom in r²SCAN with 4f frozen), fcc Ir and solid Br₂.", "The magnetic order is undecided, since a rougher run with opposed spins, which are slight within the atomic spheres, ended near or below parallel spins and wasn't followed up.", "The band gap is indirect, from a point near k = (0.44, −0.16, 0) to a point near k = (0.04, 0.17, 0.03). Both edges of the gap belong to the minority spin. The least direct gap within one spin lies at a point near k = (0.31, −0.15, 0). Here k is in the reciprocal axes of the conventional cell.", "In VASP's r²SCAN, the gap with spin–orbit coupling is 0.10 eV, against 0.09 eV without it. Spin–orbit coupling changes the gap by at most a third, and on average narrows the direct gaps by under a third of the least one, so the bands are taken not to be inverted by it. Its band edges weren't searched for again with spin–orbit coupling, so its gap with that may be too wide.", "In r²SCAN+rVV10, a gap as narrow as this crystal's is often half the real one, or less."]}, "run_times": {"relaxation_and_ground_state": ["The learned potential PET-OMat, first guess at the structure, which DFT may not use (17 atoms): 7 s on 4 vCPUs (Intel Xeon).", "Our DFT code, r²SCAN+rVV10 single point, 17 runs: from 8 s (17 atoms, 36 k-points, light settings) to 52 s (17 atoms, 96 k-points, spin-polarised) on 16 vCPUs (AMD EPYC), summing to 6.0 min.", "Our DFT code, r²SCAN+rVV10 relaxation, 5 runs (17 atoms): from 22 s (36 k-points, spin-polarised, 2 steps) to 1.7 min (80 k-points, spin-polarised, 8 steps) on 16 vCPUs (AMD EPYC), summing to 3.5 min.", "Our DFT code, r²SCAN+rVV10 single point with band energies, 3 runs (17 atoms, 80 k-points, spin-polarised): from 44 s (bands at 54 k-points) to 55 s (bands at 157 k-points) on 16 vCPUs (AMD EPYC), summing to 2.5 min."]}}